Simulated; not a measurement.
{"title": "P₂(g) → P₂*, on GaSb(110)", "sort": "adsorption of a growth species", "process": "epitaxy on GaSb from the vapour, or its doping, pretreatment or contamination", "equation": "P₂(g) → P₂*", "surface": "GaSb(110): unreconstructed, and the face of cleavage rather than the usual one of growth. It is clean. In the equation, * marks a group on the surface.", "molecules": ["diphosphorus"], "series": [{"series": "adsorption of a growth species, as the reaction changes (crystal: GaSb; face: (110); cover: none)", "what_changes": "the reaction", "here": "P₂(g) → P₂*"}, {"series": "adsorption of a growth species, as the crystal changes (reaction: P₂(g) → P₂*; face: (110); cover: none)", "what_changes": "the crystal", "here": "GaSb"}], "method": {"slab": "The slab has 5 atomic layers, and was built at the bulk's r²SCAN+rVV10 lattice constants. Its lowest layer is held, as is the underside's ending of H. The top's reconstruction and cover were chosen, and weren't tested against others. For this record DFT relaxed all but the 24 held atoms of the slab's 72 (Ga₃₀Sb₃₀H₁₂), in a periodic cell of 12.95 by 12.21 Å at 90° (1.58 nm²) that is 25 Å high.", "dft": "Plane-wave PAW DFT in our DFT code, with a cutoff of 510 eV (around which the plane waves fade out), a 2×2 mesh of k-points shifted from Γ by 0.5 and 0.5 of a step, Gaussian smearing of 0.02 eV and a dipole correction. Each gas is one molecule in a box, at the same cutoff. Structures were converged on r²SCAN+rVV10's own forces, to 0.03 eV/Å unless a doubt says otherwise, by our optimiser, in which a learned potential only chooses the next point. Each energy is then a single point with a search for lower electronic states, magnetic ones included. The values in HSE06-D3(BJ), rev-vdW-DF2, RPBE and ωB97M-V are such single points on r²SCAN+rVV10's structures, and not those methods' own minima or saddles. RPBE has no dispersion term, so can put a state that dispersion binds, as it does a large adsorbed molecule, far too high.", "search": "Where a state's sites or forms were searched, that was done with the potential PET-MAD (PET-MAD-S 1.6, learned from r²SCAN without spin), with D3(BJ) added. DFT relaxed the lowest few, and its lowest is given, passing over any that were seen to have split or swapped atoms. A lower form may exist."}, "known_errors": ["This sort of step hasn't been checked against measurements. Where 17 of our saddles' energies from the gas were set against experiments, mostly for small molecules on silicon and metals, r²SCAN+rVV10 was off by 0.38 eV on average (70% of their mean size), and too low in 16. On the same structures the error was 0.30 eV (55%) in rev-vdW-DF2, 0.28 eV (51%) in RPBE.", "On our structures, mostly of non-metals, VASP's single points repeated 133 of r²SCAN+rVV10's barriers to 0.008 eV on average (1% of their mean size), and 159 reaction energies to 0.012 eV (1%). A finer k-mesh moved such values by under 0.01 eV on average (under 1%), and by 0.17 eV at most.", "Energies are electronic ones, extrapolated to no smearing, with no zero-point, thermal or entropy terms and no spin–orbit coupling. They hold for this slab and coverage, and the slab's size wasn't varied for this case."], "doubts": ["Some of these results are doubtful; see the notes after them."], "values": [{"quantity": "adsorption energy", "definition": "The energy with the molecule in the lowest place that was found, less that of the surface and the molecule apart, so it's negative where it binds. No path from the gas was calculated.", "eV": {"r²SCAN+rVV10": -1.26, "HSE06-D3(BJ)": -1.57, "rev-vdW-DF2": -1.17, "RPBE": -0.45}, "agreement": "The slab's 3 methods with dispersion agree on the sign, and span 0.40 eV, or 32% of r²SCAN+rVV10's value. RPBE, without dispersion, has the same sign as r²SCAN+rVV10."}], "states": {"about": "All of these are r²SCAN+rVV10's, unless a key names another method. An atom's number is its place in the cell, and a bonded neighbour is any atom within about 1.3 times the sum of the covalent radii, which at a saddle can be a mere contact. Bader's charges are left out where their basins were doubtful, and on a slab with covalent bonds between like atoms, where their signs can mislead. Löwdin's are on another scale, and are too positive by the electrons that their orbitals miss, as their mean shows. A slab's gap and edges are those of the whole thin slab at its k-points, surface states and underside included, so they aren't the material's own. Those points omit Γ, so they can overstate even the slab's gap, and serve only to compare states. Where a molecule has no bound empty level, its LUMO is a state of its box. The dipole is the whole cell's, and is positive where its positive end is on top.", "each": [{"state": "the surface", "formula": "Ga₃₀Sb₃₀H₁₂", "forms_relaxed_by_dft": 1, "loewdin_charges_e": {"mean of all atoms": 0.03}, "gap_eV": {"r²SCAN+rVV10": 1.35, "HSE06-D3(BJ)": 1.69}, "band_edges_from_the_vacuum_eV": {"r²SCAN+rVV10": {"highest_filled": -5.06, "lowest_empty": -3.72}, "HSE06-D3(BJ)": {"highest_filled": -5.2, "lowest_empty": -3.51}}, "dipole_e_Å": 0.03}, {"state": "P₂ in the gas", "formula": "P₂", "bonded_neighbours_Å": {"P1": "P2 1.89", "P2": "P1 1.89"}, "loewdin_charges_e": {"P1": 0.09, "P2": 0.09, "mean of all atoms": 0.09}, "homo_lumo_gap_eV": {"r²SCAN+rVV10": 4.07, "HSE06-D3(BJ)": 4.73}}, {"state": "P₂ on the surface", "formula": "Ga₃₀Sb₃₀P₂H₁₂", "forms_relaxed_by_dft": 8, "bonded_neighbours_Å": {"P73": "P74 2.13, Sb4 2.60, Ga2 2.61", "P74": "P73 2.13, Ga1 2.33, Sb13 2.68"}, "bader_charges_e": {"P73": -0.37, "P74": -0.37}, "loewdin_charges_e": {"P73": -0.07, "P74": -0.04, "mean of all atoms": 0.03}, "gap_eV": {"r²SCAN+rVV10": 1.1, "HSE06-D3(BJ)": 1.43}, "band_edges_from_the_vacuum_eV": {"r²SCAN+rVV10": {"highest_filled": -5.07, "lowest_empty": -3.97}, "HSE06-D3(BJ)": {"highest_filled": -5.2, "lowest_empty": -3.77}}, "dipole_e_Å": -0.09, "positions_Å": "Ga1 0.01 -0.66 16.05; Ga2 3.86 0.05 15.87; Sb4 2.35 4.22 15.93; Sb13 0.06 1.52 13.88; P73 2.43 1.88 17.07; P74 0.38 1.59 16.53"}]}, "notes_on_the_results": {"doubts": ["As DFT relaxed the state “P₂ on the surface”, Ga2–P73 formed."]}, "run_times": ["relaxations with the learned potential PET-MAD and D3(BJ) (74 atoms): 61 s on 8 vCPUs (Intel Xeon).", "r²SCAN+rVV10 relaxation in our DFT code, with the learned potential PET-MAD choosing the steps, 9 runs (72 to 74 atoms): 82 to 219 s each on 16 vCPUs (AMD EPYC, Intel Xeon).", "r²SCAN+rVV10 single point in our DFT code, with a search for lower electronic states, 9 runs (72 to 74 atoms): 170 to 343 s each on 16 vCPUs (AMD EPYC, AMD EPYC 9755, Intel Xeon).", "rev-vdW-DF2 single point in our DFT code, with a search for lower electronic states, 2 runs (72 to 74 atoms): 119 to 359 s each on 16 vCPUs (AMD EPYC, Intel Xeon).", "RPBE single point in our DFT code, with a search for lower electronic states, 2 runs (72 to 74 atoms): 108 to 113 s each on 16 vCPUs (AMD EPYC).", "HSE06-D3(BJ) single point in our DFT code, with a search for lower electronic states (72 atoms): 23 s on one H100.", "ωB97M-V single point in our DFT code, with a search for lower electronic states (72 atoms): 3,979 s on 16 vCPUs (AMD EPYC).", "r²SCAN+rVV10 relaxation of a molecule in our DFT code, with the learned potential PET-MAD choosing the steps (2 atoms): 28 s on 8 vCPUs (AMD EPYC).", "r²SCAN+rVV10 single point of a molecule in our DFT code, with a search for lower electronic states (2 atoms): 30 s on 8 vCPUs (AMD EPYC).", "rev-vdW-DF2 single point of a molecule in our DFT code, with a search for lower electronic states (2 atoms): 19 s on 8 vCPUs (AMD EPYC).", "RPBE single point of a molecule in our DFT code, with a search for lower electronic states (2 atoms): 9 s on 8 vCPUs (AMD EPYC).", "HSE06-D3(BJ) single point of a molecule in our DFT code, with a search for lower electronic states (2 atoms): 15 s on 8 vCPUs (AMD EPYC).", "ωB97M-V single point of a molecule in our DFT code, with a search for lower electronic states (2 atoms): 36 s on 8 vCPUs (AMD EPYC).", "HSE06-D3(BJ) single point in our DFT code, with a search for lower electronic states (74 atoms): 1,141 s on 16 vCPUs (Intel Xeon 6975P-C)."]}